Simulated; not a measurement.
{"formula": "PdSb2", "space_group": "Pa-3", "property": "phonon-limited electrical resistivity", "method": {"name": "Harmonic phonons and their coupling to the electrons by linear response in PBEsol, with spin–orbit coupling, and then the Boltzmann equation, whose result our own script scales to the converged plasma energy", "program": "dft", "known_error": "In our tests on 16 heavy metals it gave 0.6 to 1.3 times the measured resistivities, and typically 0.85 times."}, "notes": ["The mesh of phonons stands for a supercell 11 Å wide. The electrons' smearing of 0.4 eV, with which the phonons were calculated, can hide a weak charge-density wave. For the sums over the Fermi surface, the phonons and their coupling were interpolated onto a much denser mesh.", "The wire is a square one along an edge of the cubic cell, whose walls scatter every electron diffusely. Wires in other directions may differ: in our two tests on cubic metals, they gave up to 7% more in NiAl, and about twice as much in ReO₃.", "In our tests on 19 superconductors, which were without spin–orbit coupling, λ in PBEsol missed the value inferred from experiment by a factor of 1.4 on average.", "It's in PBEsol since we don't run r²SCAN's linear response with spin–orbit coupling."], "caution": "Some of these results are doubtful; see the notes after them.", "structure": {"cell": {"a": 6.525}, "sites": [["Pd", "4a", 0, 0, 0], ["Sb", "8c", 0.3741, 0.3741, 0.3741]], "relaxed_in": "r²SCAN", "starting_structure": "a measured one from the Crystallography Open Database"}, "values": {"resistivity_300K_microohm_cm": 37, "resistivity_rise_300K_percent_per_K": 0.35, "resistivity_77K_microohm_cm": 7.1, "resistivity_of_8nm_wire_along_best_of_three_axes_300K_microohm_cm": 78, "current_weighted_mean_free_path_300K_nm": 11, "drude_lifetime_300K_fs": 17, "electronic_thermal_conductivity_by_wiedemann_franz_300K_W_per_m_K": 20, "plasma_energy_eV": 2.8, "root_mean_square_fermi_speed_1e6_m_per_s": 0.48, "states_of_both_spins_at_fermi_level_per_eV_per_atom": 0.3, "electron_phonon_coupling_lambda": 0.29, "transport_electron_phonon_coupling": 0.28, "phonon_energy_below_which_half_of_the_transport_coupling_lies_meV": 12, "phonon_energy_below_which_half_of_the_resistivity_at_77K_lies_meV": 10}, "measured": ["The measured resistivity is about 75.9 μΩ cm, at 300 K, by four-probe measurement, on a single crystal (Chapai et al., arXiv:1904.08014, 2019).", "A measured resistivity includes scattering by defects, and in a magnet by spins.", "Measured: resistivity 75.9 μΩ cm (pyrite-type cubic, single crystal, 300 K, four-probe resistivity)."], "ground_state": {"method": "r²SCAN", "program": "dft", "energy_above_hull_meV_per_atom": 0, "magnetic_order": "none"}, "notes_on_the_results": {"notes": ["The values aren't for the structure given, but for the one to which it relaxes again in PBEsol without spin–orbit coupling, where its volume is 2.7% smaller.", "In μΩ cm, the resistivity is 1207 times the transport coupling, λ_tr, over the square of the plasma energy in eV, times 0.97 for how fully 300 K excites the phonons, and times 0.91 for the rest: the current favours the states that scatter least, and the bands change within kT of the Fermi level. The rise with temperature and the value at 77 K are by Ziman's formula, which at 77 K lay 10 to 80% above the full Boltzmann equation in our tests.", "The mean free path isn't scaled to the converged plasma energy, and its convergence with the mesh for the Fermi surface wasn't checked. With an eighth of the points on the mesh for the Fermi surface, the resistivity comes out 3% lower, and the wire's differs by under 1%. The full mesh's density of states is within 3% of the converged one. The phonons' own mesh wasn't refined. At q = (0.5, 0, 0) and q = (0.5, 0.5, 0.5) in the reciprocal axes of the cell that is given, where a distortion would double the primitive cell, the phonons are merely interpolated, so an instability there could be missed."]}, "run_times": {"this_property": ["PBEsol single point, 2 runs (12 atoms): 8 s (32 k-points) and 13 s (432 k-points) on 4 vCPUs (Intel Xeon).", "PBEsol relaxation (12 atoms, 128 k-points, 5 steps): 14 s on 4 vCPUs (Intel Xeon 6975P-C).", "PBEsol+SOC DFPT electron–phonon coupling with its ground state, Boltzmann resistivity and Eliashberg equations (12 atoms, 108 k-points, 4-point q-mesh, 2,048-point fine k- and q-mesh): 2.1 h on 60 vCPUs (Intel Xeon).", "Together these used 125 vCPU-hours."]}}